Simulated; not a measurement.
{"formula": "C8H10CuN8O6", "space_group": "P-1", "property": "electric field gradients and quadrupole couplings", "method": {"name": "r²SCAN+rVV10", "program": "dft", "known_error": "In our tests on 74 crystals, none a known magnet or with a U, 83 quadrupole couplings lay typically 10% from the measured ones, but small ones can be far off, and in four salts with nearly degenerate d orbitals Fe's Mössbauer splittings were mostly 1.6 to 3 times too large."}, "notes": ["The gradients are for atoms at rest. Vzz is the tensor's principal value of largest size. A coupling is the size of eQVzz/h, for the isotope's tabulated quadrupole moment Q (Stone, IAEA, INDC(NDS)-0833, 2021). A site's number counts its element's sites in the structure's order.", "The gradients are those of the magnetic state, whose order, uneven filling of the orbitals or slight distortion can give a site a gradient or an asymmetry that the structure's symmetry forbids. Where it makes a site's atoms differ, the largest is given. An NQR line leaves out the hyperfine field of that order, which would split it.", "Our tests had no ²H, and no ¹⁴N in a molecule. Where water or a CH₃, NH₃ or NH₄ group turns, a measured coupling is an average, and can be far smaller.", "The remaining notes are on the crystal's structure and ground state.", "Without a U, the gap in r²SCAN+rVV10 of a compound with moments on an open d shell can be several times too narrow.", "r²SCAN+rVV10 can choose the wrong magnetic order, or give one to a crystal that really has none."], "caution": "Some of these results are doubtful; see the notes after them.", "structure": {"cell": {"a": 5.621, "b": 7.015, "c": 8.804, "alpha": 80.41, "beta": 82.1, "gamma": 69.49}, "sites": [["Cu", "1a", 0, 0, 0], ["C", "2i", -0.0059, 0.6737, 0.6453], ["C", "2i", 0.0503, 0.2374, 0.2205], ["C", "2i", 0.1723, 0.7212, 0.5344], ["C", "2i", 0.2374, 0.9318, 0.6849], ["O", "2i", 0.1152, 0.7134, 0.1067], ["O", "2i", 0.4504, 0.8072, 0.0541], ["O", "2i", 0.4797, 0.505, 0.1791], ["N", "2i", 0.0675, 0.8913, 0.8001], ["N", "2i", 0.2924, 0.8472, 0.552], ["N", "2i", 0.3565, 0.6716, 0.1137], ["N", "2i", 0.3556, 0.0607, 0.7004], ["H", "2i", 0.1048, 0.428, 0.3689], ["H", "2i", 0.1828, 0.2686, 0.1261], ["H", "2i", 0.2227, 0.6554, 0.4261], ["H", "2i", 0.3372, 0.1204, 0.7998], ["H", "2i", 0.4823, 0.09, 0.6116]], "relaxed_in": "r²SCAN+rVV10", "starting_structure": "a measured one from the Crystallography Open Database"}, "values": {"sites": {"Cu": {"Vzz_1e21_V_per_m2": -6.86, "asymmetry": 0.87, "Vzz_axis": "at 90° to its shortest bond (to N)", "isotope": "63Cu", "quadrupole_coupling_size_MHz": 36.5, "highest_NQR_line_MHz": 20.4}, "C1": {"Vzz_1e21_V_per_m2": 1.88, "asymmetry": 0.02}, "C2": {"Vzz_1e21_V_per_m2": 4.01, "asymmetry": 0.77}, "C3": {"Vzz_1e21_V_per_m2": 3.88, "asymmetry": 0.46}, "C4": {"Vzz_1e21_V_per_m2": 2.23, "asymmetry": 0.41}, "O1": {"Vzz_1e21_V_per_m2": 21.5, "asymmetry": 0.26, "isotope": "17O", "quadrupole_coupling_size_MHz": 13.3, "highest_NQR_line_MHz": 3.93}, "O2": {"Vzz_1e21_V_per_m2": 21.3, "asymmetry": 0.79, "isotope": "17O", "quadrupole_coupling_size_MHz": 13.2, "highest_NQR_line_MHz": 3.62}, "O3": {"Vzz_1e21_V_per_m2": -21.0, "asymmetry": 0.93, "isotope": "17O", "quadrupole_coupling_size_MHz": 13.0, "highest_NQR_line_MHz": 3.48}, "N1": {"Vzz_1e21_V_per_m2": 3.93, "asymmetry": 0.96, "isotope": "14N", "quadrupole_coupling_size_MHz": 1.94, "highest_NQR_line_MHz": 1.92}, "N2": {"Vzz_1e21_V_per_m2": -7.56, "asymmetry": 0.21, "isotope": "14N", "quadrupole_coupling_size_MHz": 3.74, "highest_NQR_line_MHz": 3.0}, "N3": {"Vzz_1e21_V_per_m2": 0.89, "asymmetry": 0.19, "isotope": "14N", "quadrupole_coupling_size_MHz": 0.439, "highest_NQR_line_MHz": 0.349}, "N4": {"Vzz_1e21_V_per_m2": -7.15, "asymmetry": 0.43, "isotope": "14N", "quadrupole_coupling_size_MHz": 3.53, "highest_NQR_line_MHz": 3.02}, "H1": {"Vzz_1e21_V_per_m2": 3.02, "asymmetry": 0.08, "isotope": "2H", "quadrupole_coupling_size_MHz": 0.209, "highest_NQR_line_MHz": 0.161}, "H2": {"Vzz_1e21_V_per_m2": 2.69, "asymmetry": 0.07, "isotope": "2H", "quadrupole_coupling_size_MHz": 0.186, "highest_NQR_line_MHz": 0.143}, "H3": {"Vzz_1e21_V_per_m2": 2.76, "asymmetry": 0.07, "isotope": "2H", "quadrupole_coupling_size_MHz": 0.191, "highest_NQR_line_MHz": 0.147}, "H4": {"Vzz_1e21_V_per_m2": 3.58, "asymmetry": 0.18, "isotope": "2H", "quadrupole_coupling_size_MHz": 0.248, "highest_NQR_line_MHz": 0.197}, "H5": {"Vzz_1e21_V_per_m2": 2.77, "asymmetry": 0.23, "isotope": "2H", "quadrupole_coupling_size_MHz": 0.191, "highest_NQR_line_MHz": 0.154}}}, "ground_state": {"method": "r²SCAN+rVV10", "program": "dft", "energy_above_hull_meV_per_atom": 399, "magnetic_order": "ferromagnetic", "kind_of_order_is_decided_in_this_method": false}, "notes_on_the_results": {"notes": ["By Löwdin's projections, Cu's d orbitals hold 9.34 electrons, and dxy + dx²−y² − (dxz + dyz)/2 − dz² is −0.55, with z along the axis of Vzz. These counts move charge from anions to cations, so they compare only between sites with like neighbours, and to about 0.03 electron. A positive imbalance makes Vzz more positive, but uneven p orbitals, which aren't counted, often outweigh it.", "Where the asymmetry is near 1, Vzz's sign and axis say little.", "The remaining notes are on the crystal's structure and ground state.", "The magnetic order is undecided, since the lowest states are too close to rank with confidence."]}, "run_times": {"this_property": ["r²SCAN+rVV10 single point with electric field gradients (33 atoms, 144 k-points, spin-polarised): 72 s on 16 vCPUs (AMD EPYC).", "r²SCAN+rVV10 single point (33 atoms, 144 k-points, spin-polarised): 75 s on 16 vCPUs (AMD EPYC).", "Together these used 39 vCPU-minutes."]}}